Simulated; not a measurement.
{"material": "amorphous SiO₂/largely crystalline HfO₂ with an oxide layer of 75% Lu and 25% Ho", "family": "dipole layers between amorphous silica and largely crystalline hafnia", "design": {"dopant": "Ho", "codopant": "Lu", "share": 75}, "added_cations_1e14_per_cm2": {"Ho": 1.81, "Lu": 5.44}, "method": "Learned potentials made this structure. NEP89 quenched the two films, and PET-MAD relaxed them, and then, with every mass set to 25 u, melted the middle of the stack at 5000 K, held it at 3200 K for 4.5 ps, cooled it to 1400 K in 9 ps and then to 100 K, and relaxed it. r²SCAN in our DFT code at 500 eV (PAW, Γ point, dipole correction) then relaxed it for up to 12 steps, towards 0.12 eV/Å. Atoms tagged 0 stayed where the potentials put them, and those tagged 2 moved as one body. The undoped stacks' and crystalline oxides' values were calculated beforehand in our DFT code, with the same PAW files. A threshold shift is the vacuum step of a blank, which is the same stack with a layer of HfO₂, less this stack's. The learned potential is poor for open 4f shells, so it melted Y in place of Ho, and only the DFT relaxation tells the two apart. There Ho is trivalent, with its 4f electrons held in the core, so their levels are left out of the gap.", "check_against_measurements": "This method missed its check: for six elements, differences between mean shifts were 0.32 V off, where 0.25 was allowed and predicting no change gives 0.44. That supports a large change's direction, and not its size. The other quantities are unchecked. No measured shift was compared for Ho. No measured shift was compared for Lu.", "limits": "There is no silicon channel, gate metal or fixed charge, and the layer was put at the interface by hand. The potentials have no explicit long-range electrostatics. PET-MAD's energies favour large dipoles more than r²SCAN's do, so it probably exaggerates differences between layers. The slab's free faces can set its gap. The melt's height is fixed by an assumed volume for each oxide, which the added thickness mostly repeats.", "note": "This is one small glass. Its step scatters from glass to glass by 0.6 to 1.2 V, depending on the layer, so only the mean of many is a prediction. A state's shares are as our DFT code divides it among the atoms, and another division would give other shares.", "caution": "Some of these results are doubtful; see the notes after them.", "zero_of_the_shifts": "The blank only adds HfO₂ to HfO₂, which should shift nothing, yet its vacuum step lies 0.26 ± 0.05 V from that of the stack with no layer, for an unknown cause. So the zero of these shifts is unsure by about that much, and those from the blank were mostly more negative than the measured ones. This layer's mean shift is negative from the blank and positive from the stack with no layer, so the calculation doesn't show which way it moves a threshold.", "threshold_shift_of_all_cells_V": {"mean": -0.136, "standard_error": 0.077, "cells": 128, "mean_from_the_stack_with_no_layer": 0.129}, "r2SCAN": {"vacuum_step_hafnia_less_silica_eV": -2.387, "slab_gap_eV": 3.862, "highest_filled_state_shares": {"O": 0.94, "Si": 0.03, "Hf": 0.0, "Ho": 0.0, "Lu": 0.03}, "lowest_empty_state_shares": {"O": 0.4, "Si": 0.0, "Hf": 0.59, "Ho": 0.01, "Lu": 0.0}, "threshold_shift_V": 0.707, "largest_force_left_eV_per_angstrom": 0.069, "dopants": {"Ho": {"effective_coordination_number": 5.74, "oxygen_bond_angstrom": 2.232, "share_of_its_oxygens_on_Si": 0.25, "share_of_its_oxygens_on_Hf": 0.83}, "Lu": {"effective_coordination_number": 5.12, "oxygen_bond_angstrom": 2.201, "share_of_its_oxygens_on_Si": 0.44, "share_of_its_oxygens_on_Hf": 0.59}}, "Si_O_Si_bridges": 41, "oxygens_on_one_Si": 14, "O_O_bonds": 0}, "structure_from_the_learned_potentials": {"cell_angstrom": [10.5, 10.5, 29.0], "elements": "O O Si O O Si O Si Si O O O Si O O O O O O O O O O Si O O O O O Si Si O Si Si O O O O Si O O O O Si Si O Si Si Si O O Si Si O Si O O O Si O O O Si O Si O O Si O O O Si O O Hf O O O Hf O Hf O O O O O O Hf O O Hf O O O O O Hf O Hf O Hf O Hf O Hf Hf O Hf Hf Hf O Hf O O Hf O O Hf O Hf O Hf O O O O O O O O Hf Hf O Hf O O O O Hf O Hf O O O O O O O O O O O O Ho O Lu Lu O Lu Lu Lu Ho O Lu", "tags": "10111001000001111011110001100110010111100010001010000010110100100001101012122121121112211211112112221122221222212121212211221221111211122221121211111111111111111111", "positions_angstrom": [[8.983, 6.713, 10.048], [4.267, 9.809, 8.722], [2.203, 2.738, 10.448], [10.464, 1.719, 13.347], [2.091, 0.222, 14.49], [1.011, 0.326, 6.675], [6.202, 9.382, 6.801], [6.32, 0.648, 12.487], [4.406, 6.244, 7.143], [1.91, 1.123, 5.573], [3.037, 5.492, 7.534], [6.726, 3.792, 5.114], [10.164, 8.204, 6.562], [1.096, 6.898, 10.047], [5.803, 1.67, 13.767], [2.018, 2.849, 14.649], [8.732, 3.009, 11.585], [7.624, 4.59, 7.532], [2.165, 9.384, 10.303], [7.351, 10.228, 13.254], [0.679, 2.354, 10.916], [2.882, 1.364, 9.873], [8.337, 10.475, 7.792], [10.288, 6.881, 9.103], [7.386, 8.302, 8.84], [1.988, 3.865, 9.285], [8.705, 8.7, 11.487], [5.408, 3.419, 7.395], [9.9, 5.67, 8.097], [1.787, 8.0, 11.049], [6.255, 1.945, 15.394], [10.489, 1.35, 7.38], [3.357, 1.663, 6.1], [10.276, 5.43, 13.81], [8.288, 2.269, 6.46], [0.249, 4.234, 12.768], [1.274, 5.805, 14.389], [4.897, 1.225, 16.042], [7.832, 7.803, 10.377], [9.252, 4.658, 5.61], [2.946, 2.609, 7.381], [0.332, 9.541, 5.949], [6.498, 7.356, 11.12], [2.288, 4.052, 7.709], [7.985, 3.82, 6.142], [8.599, 2.178, 9.096], [7.688, 2.585, 10.395], [4.647, 9.438, 7.181], [2.81, 10.378, 9.236], [0.233, 6.815, 5.927], [1.908, 10.267, 7.899], [6.268, 4.406, 8.385], [8.918, 1.454, 7.698], [4.84, 5.424, 5.777], [10.247, 2.799, 12.141], [10.433, 8.205, 8.176], [0.742, 8.437, 12.217], [6.648, 3.739, 9.83], [7.622, 9.087, 7.455], [9.556, 6.575, 12.946], [4.16, 0.255, 6.328], [5.475, 5.844, 8.352], [1.06, 1.56, 14.562], [4.175, 7.852, 6.934], [10.364, 5.351, 6.565], [8.543, 8.26, 6.402], [1.026, 4.237, 6.708], [9.711, 8.203, 12.694], [3.103, 7.377, 11.67], [4.233, 2.712, 5.184], [6.774, 1.439, 11.135], [5.255, 3.833, 5.799], [5.212, 8.64, 14.527], [6.663, 0.8, 23.826], [6.88, 2.59, 19.755], [6.666, 4.3, 23.836], [1.412, 0.798, 23.827], [5.485, 9.568, 18.226], [2.708, 9.54, 23.458], [7.974, 7.943, 19.534], [4.98, 6.69, 15.333], [9.433, 2.548, 22.067], [5.622, 0.86, 20.228], [8.136, 4.269, 19.886], [2.79, 9.736, 17.849], [9.105, 7.8, 23.879], [6.711, 6.046, 21.874], [6.979, 6.03, 19.649], [5.548, 4.391, 20.141], [6.708, 9.55, 21.869], [9.759, 4.192, 18.553], [8.469, 3.203, 17.333], [2.778, 8.139, 19.909], [7.945, 0.849, 19.089], [6.712, 2.556, 21.872], [8.476, 9.376, 17.052], [7.737, 4.961, 16.236], [1.46, 6.044, 21.874], [2.71, 2.544, 23.46], [6.664, 7.801, 23.828], [6.805, 9.622, 19.701], [8.741, 5.983, 17.915], [7.96, 9.546, 23.453], [4.18, 9.542, 22.067], [0.046, 0.798, 22.353], [7.96, 2.546, 23.457], [3.505, 7.619, 16.455], [7.96, 6.047, 23.459], [2.709, 6.042, 23.462], [0.045, 7.797, 22.353], [3.853, 7.794, 23.884], [4.499, 4.343, 18.028], [3.858, 4.292, 23.886], [3.058, 3.028, 18.592], [5.294, 7.794, 22.357], [0.187, 7.856, 19.936], [4.182, 6.044, 22.074], [9.116, 1.045, 17.326], [1.412, 7.794, 23.829], [0.049, 4.297, 22.357], [0.083, 2.317, 18.332], [1.487, 9.724, 19.688], [9.105, 0.794, 23.878], [9.432, 9.548, 22.061], [6.173, 5.614, 17.82], [3.853, 0.789, 23.88], [1.462, 2.554, 21.873], [3.931, 4.962, 16.146], [0.467, 4.204, 20.266], [2.786, 0.78, 19.885], [4.068, 8.074, 18.451], [5.299, 4.296, 22.361], [0.882, 5.155, 17.942], [1.504, 2.353, 19.782], [5.714, 2.657, 18.181], [4.185, 2.547, 22.073], [1.458, 9.545, 21.87], [9.108, 4.295, 23.88], [5.294, 0.794, 22.354], [5.531, 7.694, 20.071], [9.537, 8.022, 18.147], [1.416, 4.297, 23.835], [0.546, 7.596, 16.851], [9.433, 6.047, 22.07], [2.987, 3.376, 11.693], [0.099, 9.932, 18.131], [6.99, 6.714, 15.463], [0.145, 1.039, 15.863], [6.473, 3.548, 15.541], [3.512, 6.032, 18.587], [4.42, 6.048, 13.617], [7.547, 1.033, 15.864], [9.306, 4.93, 15.014], [1.699, 6.162, 19.755], [4.931, 10.267, 12.291], [4.956, 7.931, 12.306], [4.279, 0.985, 18.32], [9.502, 8.836, 14.17], [4.202, 0.087, 14.318], [7.623, 9.175, 15.028], [2.785, 4.445, 13.431], [1.248, 9.532, 16.238], [0.287, 0.775, 20.353], [1.958, 5.999, 16.4]]}, "structure_after_r2SCAN": {"cell_angstrom": [10.5, 10.5, 29.0], "elements": "O O Si O O Si O Si Si O O O Si O O O O O O O O O O Si O O O O O Si Si O Si Si O O O O Si O O O O Si Si O Si Si Si O O Si Si O Si O O O Si O O O Si O Si O O Si O O O Si O O Hf O O O Hf O Hf O O O O O O Hf O O Hf O O O O O Hf O Hf O Hf O Hf O Hf Hf O Hf Hf Hf O Hf O O Hf O O Hf O Hf O Hf O O O O O O O O Hf Hf O Hf O O O O Hf O Hf O O O O O O O O O O O O Ho O Lu Lu O Lu Lu Lu Ho O Lu", "tags": "10111001000001111011110001100110010111100010001010000010110100100001101012122121121112211211112112221122221222212121212211221221111211122221121211111111111111111111", "positions_angstrom": [[8.996, 6.725, 10.059], [4.267, 9.809, 8.722], [2.105, 2.728, 10.422], [10.284, 1.891, 13.135], [1.834, 0.447, 14.223], [1.011, 0.326, 6.675], [6.202, 9.382, 6.801], [6.07, 0.562, 12.115], [4.406, 6.244, 7.143], [1.91, 1.123, 5.573], [3.037, 5.492, 7.534], [6.726, 3.792, 5.114], [10.164, 8.204, 6.562], [1.079, 6.892, 10.058], [5.582, 1.66, 13.309], [1.72, 3.096, 14.56], [8.483, 2.926, 11.534], [7.624, 4.59, 7.532], [2.177, 9.356, 10.293], [7.054, 10.082, 12.872], [0.525, 2.398, 10.716], [2.818, 1.354, 9.888], [8.337, 10.475, 7.792], [10.288, 6.881, 9.103], [7.386, 8.302, 8.84], [2.022, 3.892, 9.289], [8.783, 8.872, 11.307], [5.408, 3.419, 7.395], [9.9, 5.67, 8.097], [1.768, 7.992, 11.039], [5.975, 2.068, 14.897], [10.489, 1.35, 7.38], [3.357, 1.663, 6.1], [10.081, 5.523, 13.461], [8.288, 2.269, 6.46], [-0.068, 4.408, 12.342], [1.086, 5.895, 13.998], [4.605, 1.4, 15.555], [7.876, 7.848, 10.345], [9.252, 4.658, 5.61], [2.946, 2.609, 7.381], [0.332, 9.541, 5.949], [6.593, 7.369, 11.141], [2.288, 4.052, 7.709], [7.985, 3.82, 6.142], [8.599, 2.178, 9.096], [7.554, 2.522, 10.281], [4.647, 9.438, 7.181], [2.806, 10.374, 9.234], [0.233, 6.815, 5.927], [1.908, 10.267, 7.899], [6.268, 4.406, 8.385], [8.918, 1.454, 7.698], [4.84, 5.424, 5.777], [10.056, 2.89, 11.893], [10.433, 8.205, 8.176], [0.755, 8.491, 12.229], [6.568, 3.739, 9.82], [7.622, 9.087, 7.455], [9.338, 6.806, 12.852], [4.16, 0.255, 6.328], [5.475, 5.844, 8.352], [0.835, 1.789, 14.358], [4.175, 7.852, 6.934], [10.364, 5.351, 6.565], [8.543, 8.26, 6.402], [1.026, 4.237, 6.708], [9.679, 8.388, 12.584], [3.041, 7.305, 11.672], [4.233, 2.712, 5.184], [6.599, 1.299, 10.781], [5.255, 3.833, 5.799], [5.015, 8.749, 14.323], [6.171, 1.04, 23.267], [6.435, 2.803, 19.187], [6.174, 4.54, 23.277], [0.919, 1.038, 23.268], [4.994, 9.784, 17.698], [2.215, 9.781, 22.898], [7.495, 8.116, 19.126], [4.782, 6.822, 15.176], [8.941, 2.788, 21.508], [5.152, 1.09, 19.654], [7.621, 4.515, 19.422], [2.292, 9.925, 17.332], [8.612, 8.04, 23.32], [6.219, 6.287, 21.315], [6.483, 6.274, 19.102], [5.037, 4.65, 19.56], [6.216, 9.79, 21.31], [9.264, 4.413, 18.111], [7.933, 3.393, 16.949], [2.261, 8.347, 19.407], [7.511, 1.082, 18.639], [6.22, 2.797, 21.313], [7.844, 9.516, 16.794], [7.45, 5.065, 15.672], [0.967, 6.284, 21.315], [2.218, 2.784, 22.901], [6.171, 8.041, 23.269], [6.366, 9.848, 19.109], [8.235, 6.174, 17.462], [7.467, 9.787, 22.894], [3.687, 9.783, 21.508], [-0.447, 1.038, 21.794], [7.468, 2.786, 22.898], [3.134, 7.79, 15.987], [7.468, 6.287, 22.9], [2.216, 6.282, 22.903], [-0.447, 8.037, 21.794], [3.361, 8.034, 23.325], [4.027, 4.544, 17.597], [3.366, 4.533, 23.327], [2.586, 3.239, 18.075], [4.802, 8.035, 21.798], [-0.319, 8.081, 19.474], [3.69, 6.285, 21.515], [8.728, 1.236, 16.907], [0.919, 8.034, 23.27], [-0.444, 4.538, 21.798], [-0.402, 2.564, 17.85], [1.015, 9.948, 19.13], [8.612, 1.035, 23.319], [8.939, 9.788, 21.502], [5.606, 5.972, 17.202], [3.36, 1.029, 23.321], [0.97, 2.794, 21.314], [3.513, 5.079, 15.673], [-0.008, 4.446, 19.758], [2.309, 1.001, 19.342], [3.565, 8.3, 17.961], [4.807, 4.537, 21.802], [0.376, 5.319, 17.455], [1.044, 2.581, 19.254], [5.247, 2.887, 17.635], [3.692, 2.787, 21.514], [0.966, 9.785, 21.311], [8.615, 4.535, 23.321], [4.801, 1.035, 21.795], [5.029, 7.911, 19.523], [9.053, 8.181, 17.724], [0.923, 4.537, 23.276], [0.146, 7.741, 16.535], [8.94, 6.287, 21.511], [2.823, 3.297, 11.741], [-0.414, 10.098, 17.601], [6.854, 6.906, 15.029], [-0.162, 1.219, 15.563], [6.178, 3.683, 14.939], [2.964, 6.232, 18.077], [4.488, 6.102, 13.439], [7.269, 1.201, 15.406], [9.121, 4.954, 14.66], [1.161, 6.41, 19.217], [4.664, 10.218, 11.952], [4.939, 7.926, 12.16], [3.806, 1.192, 17.77], [9.441, 9.091, 14.052], [3.912, 0.135, 13.952], [7.321, 9.162, 14.699], [2.794, 4.58, 13.366], [0.713, 9.648, 15.675], [-0.187, 1.002, 19.792], [1.586, 6.182, 16.025]]}, "notes_on_the_results": {"known_limit": "Where our DFT code holds a lanthanide's 4f shell in the core, it uses pslibrary's PAW files with an added f projector. That projector was set by agreement with VASP, so a repeat in VASP isn't wholly independent. "}, "run_times": ["melt and quench of 2 cells with the learned potential PET-MAD, 64 runs (164 atoms): 2,231 to 6,120 s each on 4 vCPUs (AMD EPYC, Intel Xeon).", "r²SCAN relaxation in our DFT code, 128 runs (164 atoms): 119 to 1,340 s each on 16 vCPUs (AMD EPYC, Intel Xeon).", "HSE06 single point in our DFT code, 4 runs (164 atoms): 562 to 1,025 s each on 16 vCPUs (AMD EPYC, Intel Xeon)."]}